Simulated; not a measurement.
{"formula": "Ca3Ga2Si3O12", "space_group": "Ia-3d", "property": "surface energy and band edges", "of": {"face": "(1 1 0)", "terminations": ["Ga2O2, with O at 0.73 Å beneath it as cut", "O, with 2 O at 0.21 Å beneath it as cut"]}, "method": {"name": "r²SCAN on a slab", "program": "dft"}, "notes": ["The cut breaks 11.8 Ca–O (2.34 to 2.49 Å), 9.8 Ga–O (1.99 Å) and 2.0 Si–O (1.65 Å) bonds per nm², for the two new faces together.", "The slab's two sides differ, so its energy and stress are their means, and any pair of numbers is in the order of the terminations.", "The slab is bare and stoichiometric. A learned potential (PET-OMat) chose its cut.", "The remaining notes are on the crystal's structure and ground state.", "The gap in r²SCAN is typically 20 to 30% too narrow, by our tests."], "caution": "Some of these results are doubtful; see the notes after them.", "structure": {"cell": {"a": 11.982}, "sites": [["Ca", "24c", 0.125, 0, 0.25], ["Ga", "16a", 0, 0, 0], ["Si", "24d", 0.375, 0, 0.25], ["O", "96h", 0.0388, 0.0477, 0.6542]], "relaxed_in": "r²SCAN", "starting_structure": "a calculated one from the Materials Project", "slab": {"atoms": 240, "thickness_A": 25.4, "surface_cell": {"a": 10.38, "b": 10.38, "gamma": 109.5}}}, "values": {"mean_surface_energy_J_per_m2": null, "ionisation_energy_eV": null, "electron_affinity_eV": null}, "ground_state": {"method": "r²SCAN", "program": "dft", "energy_above_hull_meV_per_atom": 0, "magnetic_order": "none"}, "notes_on_the_results": {"notes": ["As cut, the slab has an electric field inside, from a polar cut or from charge that passes between its sides, and it wasn't relaxed. Another termination of this face needn't have one. Such a field tilts a slab's levels, and makes its energy depend on its thickness. So its figures are unreliable, and none is given as a value."], "on_the_method": {"known_error": "None applies, since it gives no value."}}, "run_times": {"this_property": ["The learned potential PET-OMat, first guess at the structure, which DFT may not use (80 atoms): 10 s on 4 vCPUs (AMD EPYC).", "The learned potential PET-OMat, screening and relaxations of candidate slabs, 4 runs: from 7 s (at most 128 atoms) to 10 min (at most 200 atoms, 2 faces) on 16 vCPUs, summing to 17 min.", "r²SCAN single point, 17 runs: from 16 s (80 atoms, 20 k-points) to 21 min (240 atoms, 36 k-points, cell with vacuum) on 16 vCPUs, summing to 72 min.", "r²SCAN single point (80 atoms, 12 k-points): 46 s on 4 vCPUs (Intel Xeon).", "r²SCAN single point (240 atoms, 36 k-points, cell with vacuum): 12 min on 32 vCPUs (AMD EPYC).", "r²SCAN relaxation in a fixed cell, 7 runs (cell with vacuum): from 59 s (160 atoms, 4 k-points, 6 steps) to 9.2 min (240 atoms, 16 k-points, 6 steps) on 16 vCPUs (AMD EPYC), summing to 25 min.", "r²SCAN single point with band energies, 3 runs (240 atoms, bands at 14 k-points, cell with vacuum): from 5.8 min (4 k-points) to 11 min (25 k-points) on 16 vCPUs (AMD EPYC), summing to 23 min.", "r²SCAN single point with band energies (80 atoms, 2×2×2 k-mesh, bands at 1 k-point): 39 s on 4 vCPUs (Intel Xeon).", "HSE06 single point, 4 runs: from 25 s (80 atoms, 2×2×2 k-mesh) to 11 min (160 atoms, 4 k-points, cell with vacuum) on 16 vCPUs (AMD EPYC), summing to 22 min.", "Together these used 49 vCPU-hours.", "These runs were for 4 cuts of its faces together."]}}